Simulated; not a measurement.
{"formula": "TlGdI4", "space_group": "P-1", "property": "relaxed structure and formation energy", "method": {"name": "r²SCAN+rVV10", "program": "our DFT code"}, "notes": ["A learned potential took the relaxation's first steps, and DFT finished it. No distortion of lower symmetry was looked for, except any that an order of spins or orbitals brings, so the crystal may be unstable against one.", "The values with spin–orbit coupling rest on a further run, with no atom moved and the spins started along c. All the others leave it out. In our tests on six compounds, our DFT code and VASP differed by 0.01 eV per atom on average in the coupling's effect on the formation energy.", "The hull is built from a list of measured and predicted phases of these elements, in the same method. Most of those were relaxed by a learned potential and then loosely by DFT, which in a few left the potential's cell as it was.", "Without spin–orbit coupling, which lowers free atoms of Tl, Pb, Bi and Po, the cohesive energy is too high.", "A label such as I1 counts that element's sites, in the structure's order.", "Our list of phases has no other structure of this formula, so none was compared.", "Without spin–orbit coupling, the gap in r²SCAN+rVV10 of a halide of Tl or Pb is typically about 10% too narrow.", "With spin–orbit coupling a gap in r²SCAN+rVV10 is usually too narrow, so it needn't be nearer the real one than the gap without.", "r²SCAN+rVV10 can choose the wrong magnetic order, or give one to a crystal that really has none."], "caution": "Some of these results are doubtful; see the notes after them.", "values": {"formation_energy_eV_per_atom": -1.283, "energy_above_hull_meV_per_atom": 20, "cohesive_energy_eV_per_atom": 3.36, "band_gap_eV": 2.04, "gap_is_direct": false, "least_direct_gap_eV": 2.08, "density_g_per_cm3": 6.11, "volume_Å3_per_atom": 39.39, "magnetic_order": "ferromagnetic", "kind_of_order_is_decided_in_this_method": false, "net_moment_μB_per_formula_unit": 7.0, "formation_energy_with_spin_orbit_eV_per_atom": -1.242, "band_gap_with_spin_orbit_eV": 1.69, "dimensions_of_bonding": 3, "is_polar": false, "nearest_neighbours_Å": {"Gd–I": 3.03, "Tl–I": 3.41}, "neighbours": {"Tl": "7 I at 3.41 to 3.61 Å", "Gd": "7 I at 3.03 to 3.28 Å", "I1": "2 Gd at 3.12 and 3.13 Å (96° apart) and 2 Tl at 3.52 and 3.60 Å", "I2": "2 Gd at 3.19 and 3.20 Å and 2 Tl at 3.49 and 3.61 Å", "I3": "1 Gd at 3.03 Å and 2 Tl at 3.41 and 3.50 Å", "I4": "2 Gd at 3.07 and 3.28 Å and 1 Tl at 3.48 Å"}, "lowest_mixture_of_other_formulas": [{"formula": "GdI3", "space_group": "R-3", "share_of_atoms": 0.667, "formation_energy_eV_per_atom": -1.594, "structure_is_by_analogy": true}, {"formula": "TlI", "space_group": "Cmcm", "share_of_atoms": 0.333, "formation_energy_eV_per_atom": -0.724, "structure_is_from": "the Materials Project"}], "energy_above_that_mixture_meV_per_atom": 20}, "structure": {"cell": {"a": 7.301, "b": 7.774, "c": 8.437, "alpha": 89, "beta": 90.35, "gamma": 80.87}, "sites": [["Tl", "2i", 0.2135, 0.1835, 0.0526], ["Gd", "2i", 0.2001, 0.6978, 0.4409], ["I", "2i", 0.0808, 0.498, 0.7377], ["I", "2i", 0.1093, 0.9981, 0.6963], ["I", "2i", 0.3683, 0.7506, 0.1196], ["I", "2i", 0.4225, 0.3004, 0.3974]], "relaxed_in": "r²SCAN+rVV10", "before_relaxation": {"source": "a calculated one from the Open Quantum Materials Database", "space_group": "P-1", "cell": {"a": 7.504, "b": 7.878, "c": 8.573, "alpha": 88.93, "beta": 89.73, "gamma": 79.21}, "sites": [["Tl", "2i", 0.2219, 0.182, 0.0535], ["Gd", "2i", 0.201, 0.6966, 0.4433], ["I", "2i", 0.0706, 0.4969, 0.7301], ["I", "2i", 0.1035, 0.9965, 0.6947], ["I", "2i", 0.3666, 0.7508, 0.1262], ["I", "2i", 0.4297, 0.3065, 0.3994]]}}, "notes_on_the_results": {"notes": ["Another state ties with parallel spins, which are shown by convention.", "The lowest orders that were compared lie within 1 meV per magnetic atom of each other, so in this method the crystal would order only below about 10 K, if at all, unless other pairs of spins couple more strongly.", "Through its 7 I, Tl shares edges with 3 Tl and 4 Gd, and corners with 4 Gd. Through its 7 I, Gd shares edges with 4 Tl and 3 Gd, and corners with 4 Tl.", "The formation energy is relative to hcp Tl, ferromagnetic hcp Gd and solid I₂.", "The magnetic order is undecided, since the lowest states are too close to rank with confidence.", "The band gap runs from the top of the valence bands at a point near k = (−0.03, 0.18, 0.35) in the majority spin to the bottom of the conduction bands at the zone-boundary point k = (0, 0.5, 0) in the other. The least direct gap within one spin lies at a point near k = (−0.03, 0.18, 0.35). Here k is in the reciprocal axes of the conventional cell."], "on_the_method": {"known_error": "On compounds with a large volume per atom in our tests, it missed measured formation enthalpies by 0.06 eV per atom and volumes by 1.7% on average. Its competing phases and elements may have used any of our builds. Put on one zero, their energies agreed within 0.13 meV per atom in nine of ten, but about one magnetic run in fifty ended in another state."}}, "run_times": {"relaxation_and_ground_state": ["The learned potential PET-OMat, first guess at the structure, which DFT may not use (12 atoms): 10 s on 4 vCPUs (AMD EPYC).", "Our DFT code, r²SCAN+rVV10 single point, 21 runs (spin-polarised): from 6 s (12 atoms, 24 k-points, light settings) to 24 s (24 atoms, 12 k-points, light settings) on 16 vCPUs, summing to 5.4 min.", "Our DFT code, r²SCAN+rVV10 relaxation, 4 runs (spin-polarised): from 37 s (12 atoms, 3×3×3 k-mesh, 7 steps) to 77 s (24 atoms, 48 k-points, 2 steps) on 16 vCPUs (Intel Xeon), summing to 3.3 min.", "Our DFT code, r²SCAN+rVV10 single point with band energies, 4 runs (12 atoms, spin-polarised): from 12 s (16 k-points, bands at 18 k-points) to 62 s (96 k-points, bands at 30 k-points) on 16 vCPUs (Intel Xeon), summing to 3.0 min.", "Our DFT code, r²SCAN+rVV10+SOC single point with band energies, 2 runs (12 atoms, 16 k-points): 69 s (with a search for the band edges over many further k-points) and 86 s (bands at 18 k-points) on 16 vCPUs (Intel Xeon).", "Together these used 3.8 vCPU-hours."]}}